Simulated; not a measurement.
{"formula": "La2Ni5Zn5", "space_group": "Pmmm", "property": "plasma frequency and Fermi velocity", "method": {"name": "r²SCAN", "program": "The DFT code and BoltzTraP2 26.3.1", "known_error": "In our tests on 28 metals, its plasma frequencies missed the measured ones by 13% in the median and were mostly too high, most of all in the magnets Fe and FeSn, at 1.7 and 2.6 times the measured."}, "notes": ["BoltzTraP2 interpolated the bands from 9306 irreducible k-points. The sums over the Fermi surface are at 300 K, without spin–orbit coupling. The plasma frequency is Drude's, unscreened. All electrons are taken to have one mean free path λ, which isn't calculated. Correlations that make electrons heavier are left out."], "structure": {"cell": {"a": 4.039, "b": 5.217, "c": 8.956}, "sites": [["La", "1a", 0, 0, 0], ["La", "1g", 0, 0.5, 0.5], ["Ni", "1d", 0.5, 0, 0.5], ["Ni", "2q", 0, 0, 0.3412], ["Ni", "2r", 0, 0.5, 0.1659], ["Zn", "1f", 0.5, 0.5, 0], ["Zn", "4v", 0.5, 0.2461, 0.256]], "relaxed_in": "r²SCAN", "starting_structure": "a calculated one from the Open Quantum Materials Database"}, "values": {"plasma_frequency_eV": 3.89, "rms_fermi_velocity_1e5_m_per_s": 3.88, "resistivity_times_mean_free_path_1e-16_ohm_m2": 13.9, "lowest_plasma_frequency_eV": 3.25, "highest_plasma_frequency_eV": 4.72, "resistivity_times_mean_free_path_along_best_axis_1e-16_ohm_m2": 9.86, "resistivity_times_mean_free_path_along_worst_axis_1e-16_ohm_m2": 19.0}, "ground_state": {"method": "r²SCAN", "program": "dft", "energy_above_hull_meV_per_atom": 31, "magnetic_order": "none"}, "notes_on_the_results": {"notes": ["The plasma frequency is 4.72 eV along a, 3.53 along c and 3.25 along b, with a root mean square of 3.89. On their own k-mesh, these sums have 0.60 states per eV and atom at the Fermi level.", "The resistivity times λ is 9.86 × 10⁻¹⁶ Ω m² along a, 16.0 along c and 19.0 along b, with a harmonic mean of 13.9."]}, "run_times": {"this_property": ["r²SCAN single point with band energies, 21 runs (12 atoms, 252 k-points): from 10 s (bands at 80 k-points) to 48 s (bands at 1,164 k-points) on 16 vCPUs (AMD EPYC), summing to 10 min.", "BoltzTraP2, band interpolation and Boltzmann transport, 4 runs (12 atoms, 8 bands): from 4 s (80 irreducible k-points) to 11 s (1,260 irreducible k-points) on 4 vCPUs (AMD EPYC), summing to 25 s.", "BoltzTraP2, band interpolation and Boltzmann transport, 2 runs (12 atoms, 8 bands): 37 s (3,400 irreducible k-points) and 5.6 min (9,306 irreducible k-points) on 32 vCPUs (AMD EPYC).", "Together these used 6.0 vCPU-hours."]}}